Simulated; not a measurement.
{"formula": "Sc5Ge2Te2", "space_group": "Cmce", "property": "orbital make-up of the electronic states", "method": {"name": "r²SCAN, with Löwdin's projections of the states", "program": "our DFT code", "known_error": "In our tests on 61 crystals, our DFT code and VASP agreed within 0.05 eV on a centre and 1 point on a share nine times in ten, but another choice of orbitals often changes a share by 10 to 60% of itself, and typically moves a centre by 0.1 eV, or by 0.3 for an early metal's d and 0.7 for a metal's p."}, "notes": ["Our DFT code projects the states on free atoms' orbitals, made orthogonal by Löwdin's method, and our own script averages over energy, so counts and shares are approximate.", "A shell's centre is the mean energy of the middle 80% of its filled states, over all its element's atoms, and its marks are the means around their 10% and 90% points. Its count includes its share of the bonds, so a formally empty shell has one too.", "Energies are from the Fermi level, and states are counted down to −17 eV. A shell may have gaps between its marks, so its centre is a mean and needn't be a level. Weight in a distant band can pull a mark far out, and the centre too.", "Densities of states are of both spins, and are converged to about 5%, except beside narrow peaks and in dips. Those at the Fermi level are averaged over about 0.1 eV, so beside a steep edge they take in its tail.", "The rest of the states lies in shells that aren't named, such as most elements' outer s, or in no orbital, as between the atoms. Most metals' empty p shells aren't projected on, so their neighbours' counts and shares take in part of that weight.", "The d shell of Sc is wide enough to take in part of the neighbours' states, so its weight in the filled states and at the Fermi level can be too high.", "These states are calculated without spin–orbit coupling, which would split Te 5p."], "caution": "The crystal's structure or ground state is in some doubt; see the notes after the results.", "values": {"filled_shells": {"Sc 3d": {"electrons_per_atom": 2.0, "centre_eV": -2.13, "lower_mark_eV": -6.4, "upper_mark_eV": -0.2}, "Ge 4s": {"electrons_per_atom": 1.4, "centre_eV": -8.99, "lower_mark_eV": -10.0, "upper_mark_eV": -6.9}, "Ge 4p": {"electrons_per_atom": 3.3, "centre_eV": -2.77, "lower_mark_eV": -4.9, "upper_mark_eV": -1.6}, "Te 5s": {"electrons_per_atom": 1.7, "centre_eV": -12.76, "lower_mark_eV": -13.2, "upper_mark_eV": -11.5}, "Te 5p": {"electrons_per_atom": 4.6, "centre_eV": -4.45, "lower_mark_eV": -5.7, "upper_mark_eV": -2.8}}, "states_at_the_fermi_level_per_eV_per_atom": 0.68, "mean_states_per_eV_per_atom_in_ranges_from_the_fermi_level": {"−1.5 to 0 eV": 0.37, "−0.3 to 0 eV": 0.61, "0 to 0.3 eV": 0.7, "0 to 1.5 eV": 0.85}, "shares_at_the_fermi_level_percent": {"Sc 3d": 85, "Ge 4p": 3, "Te 5p": 1, "the rest": 10}, "states_at_the_fermi_level_per_eV_per_atom_of_its_element": {"Sc 3d": 1.04, "Ge 4s": 0.006, "Ge 4p": 0.084, "Te 5s": 0.008, "Te 5p": 0.044}}, "structure": {"cell": {"a": 14.33, "b": 7.437, "c": 7.418}, "sites": [["Sc", "4a", 0, 0, 0], ["Sc", "16g", 0.123, 0.1594, 0.3377], ["Ge", "8f", 0, 0.1407, 0.6386], ["Te", "8d", 0.2052, 0, 0]], "relaxed_in": "r²SCAN", "starting_structure": "a calculated one from the Alexandria database"}, "ground_state": {"method": "r²SCAN", "program": "our DFT code", "energy_above_hull_meV_per_atom": 30, "magnetic_order": "ferromagnetic", "kind_of_order_is_decided_in_this_method": false}, "notes_on_the_results": {"notes": ["Within 1.5 eV of the Fermi level the density of states, per eV and atom and averaged over about 0.1 eV, is highest (1.13) at the upper end of that range. Unaveraged, it is under 0.002, as in a gap or a very light band, from about −1.73 to −1.28 eV.", "The remaining notes are on the crystal's structure and ground state.", "The magnetic order is undecided, since the lowest states are too close to rank with confidence. DFT often gives a metal weak moments that the real one lacks, so this one's may not be real."]}, "run_times": {"this_property": ["Our DFT code, r²SCAN single point with density of states (18 atoms, 180 k-points, 900-point k-mesh for the density of states, spin-polarised): 2.5 min on 16 vCPUs (AMD EPYC)."]}}